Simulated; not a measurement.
{"formula": "Cd2SbP2I", "space_group": "C2/c", "property": "electric field gradients and quadrupole couplings", "method": {"name": "r²SCAN+rVV10", "program": "dft", "known_error": "In our tests on 74 crystals, 83 quadrupole couplings of various elements lay typically 10% from the measured ones, and within 25% four times in five, though small ones can be far off."}, "notes": ["The gradients are for atoms at rest. Vzz is the tensor's principal value of largest size. A coupling is the size of eQVzz/h, for the isotope's tabulated quadrupole moment Q (Stone, IAEA, INDC(NDS)-0833, 2021).", "Spin–orbit coupling is left out, which can move the gradients at and beside Sb and I. In our tests it moved some heavy elements' by next to nothing, and Bi's in Bi₂Se₃ by over half.", "The remaining notes are on the crystal's structure and ground state.", "The gap in r²SCAN+rVV10 is typically 20 to 30% too narrow, by our tests."], "caution": "Some of these results are doubtful; see the notes after them.", "values": {"sites": {"Cd": {"Vzz_1e21_V_per_m2": 13.4, "asymmetry": 0.84}, "Sb": {"Vzz_1e21_V_per_m2": -31.7, "asymmetry": 0.67, "isotope": "121Sb", "quadrupole_coupling_size_MHz": 416, "highest_NQR_line_MHz": 116}, "P": {"Vzz_1e21_V_per_m2": -6.92, "asymmetry": 0.67}, "I": {"Vzz_1e21_V_per_m2": -21.3, "asymmetry": 0.34, "Vzz_axis": "along c", "isotope": "127I", "quadrupole_coupling_size_MHz": 355, "highest_NQR_line_MHz": 104}}}, "structure": {"cell": {"a": 8.691, "b": 9.681, "c": 7.816, "beta": 99.12}, "sites": [["Cd", "8f", 0.2274, 0.1338, 0.2853], ["Sb", "4e", 0, 0.7793, 0.25], ["P", "8f", 0.1102, 0.0432, 0.974], ["I", "4e", 0, 0.3696, 0.25]], "relaxed_in": "r²SCAN+rVV10", "starting_structure": "a calculated one, made by putting other elements into a structure from the Materials Project or the Crystallography Open Database and relaxing it with the learned potential PET-OMat"}, "ground_state": {"method": "r²SCAN+rVV10", "program": "dft", "energy_above_hull_meV_per_atom": 14, "magnetic_order": "none"}, "notes_on_the_results": {"notes": ["By Löwdin's projections, I's p orbital along the axis of Vzz holds 1.93 electrons, and the two across it 1.84 each on average. These counts move charge from anions to cations, so they compare only between sites with like neighbours, and to about 0.03 electron. In our tests an imbalance of under 0.2 electron followed the gradient poorly.", "Where the asymmetry is near 1, Vzz's sign and axis say little."]}, "run_times": {"this_property": ["r²SCAN+rVV10 single point with electric field gradients (12 atoms, 147 k-points): 5 s on 16 vCPUs (AMD EPYC).", "r²SCAN+rVV10 single point (12 atoms, 147 k-points): 24 s on 16 vCPUs (Intel Xeon).", "Together these used 7.7 vCPU-minutes."]}}